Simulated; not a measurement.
{"formula": "Ba12Pt5In", "space_group": "C2/m", "property": "relaxed structure and formation energy", "method": {"name": "r²SCAN+rVV10", "program": "our DFT code", "known_error": "On layered crystals in our tests, it missed measured formation enthalpies by 0.08 eV per atom and volumes by 1.9% on average. Its competing phases and elements may have used any of our builds. Put on one zero, their energies agreed within 0.13 meV per atom in nine of ten, but about one magnetic run in fifty ended in another state."}, "notes": ["A learned potential took the relaxation's first steps, and DFT finished it. No distortion of lower symmetry was looked for, except any that an order of spins or orbitals brings, so the crystal may be unstable against one.", "The values with spin–orbit coupling rest on a further run, with no atom moved. All the others leave it out. In our tests on six compounds, our DFT code and VASP differed by 0.01 eV per atom on average in the coupling's effect on the formation energy.", "The hull is built from a list of measured and predicted phases of these elements, in the same method. Most of those were relaxed by a learned potential and then loosely by DFT, which in a few left the potential's cell as it was.", "In our tests the cohesive energies of 22 transition metals missed by 0.4 eV per atom on average, and a compound carries its elements' errors in proportion.", "The states at the Fermi level are averaged over about 0.1 eV.", "A label such as Ba1 counts that element's sites, in the structure's order.", "The formation energy is relative to bcc Ba, fcc Pt and fcc In.", "Our list of phases has no other structure of this formula, so none was compared."], "structure": {"cell": {"a": 8.018, "b": 13.862, "c": 15.344, "beta": 100.25}, "sites": [["Ba", "4i", 0.1754, 0, 0.6169], ["Ba", "4i", 0.3725, 0, 0.1127], ["Ba", "8j", 0.1309, 0.1662, 0.8935], ["Ba", "8j", 0.2228, 0.3179, 0.6173], ["Pt", "2a", 0, 0, 0], ["Pt", "4g", 0, 0.3353, 0], ["Pt", "4h", 0, 0.167, 0.5], ["In", "2d", 0, 0.5, 0.5]], "relaxed_in": "r²SCAN+rVV10", "before_relaxation": {"source": "a calculated one from the Alexandria database", "space_group": "C2/m", "cell": {"a": 8.167, "b": 14.153, "c": 15.27, "beta": 100.14}, "sites": [["Ba", "4i", 0.1752, 0, 0.6178], ["Ba", "4i", 0.3706, 0, 0.1127], ["Ba", "8j", 0.1312, 0.1665, 0.892], ["Ba", "8j", 0.22, 0.3184, 0.6178], ["Pt", "2a", 0, 0, 0], ["Pt", "4g", 0, 0.3349, 0], ["Pt", "4h", 0, 0.1667, 0.5], ["In", "2d", 0, 0.5, 0.5]]}}, "values": {"formation_energy_eV_per_atom": -0.579, "energy_above_hull_meV_per_atom": 53, "cohesive_energy_eV_per_atom": 3.91, "band_gap_eV": 0.0, "states_at_fermi_level_per_eV_per_atom": 0.57, "unenhanced_sommerfeld_coefficient_mJ_per_K2_per_mol_of_atoms": 1.35, "density_g_per_cm3": 5.42, "volume_Å3_per_atom": 46.62, "magnetic_order": "none", "formation_energy_with_spin_orbit_eV_per_atom": -0.537, "band_gap_with_spin_orbit_eV": 0.0, "states_at_fermi_level_with_spin_orbit_per_eV_per_atom": 0.6, "dimensions_of_bonding": 2, "is_polar": false, "nearest_neighbours_Å": {"Ba–Pt": 3.11, "Ba–In": 3.41}, "neighbours": {"Ba1 and Ba4": "2 Pt at 3.11 Å and 1 In at 3.41 Å", "Ba2": "3 Pt (2 at 3.14 and 1 at 3.17 Å)", "Ba3": "3 Pt (1 at 3.11, 1 at 3.12 and 1 at 3.14 Å)", "Pt1 and Pt2": "6 Ba at 3.11 to 3.17 Å [octahedron, angles 84 to 96°]", "Pt3": "6 Ba at 3.11 Å [octahedron, angles 84 to 95°]", "In": "6 Ba at 3.41 Å [octahedron, angles 84 to 96°]"}, "lowest_mixture_of_other_formulas": [{"formula": "Ba5Pt2In", "space_group": "I4/mcm", "share_of_atoms": 0.444, "formation_energy_eV_per_atom": -0.654, "structure_is_by_analogy": true}, {"formula": "Ba2Pt", "space_group": "R-3m", "share_of_atoms": 0.333, "formation_energy_eV_per_atom": -0.668, "structure_is_from": "Alexandria"}, {"formula": "Ba3Pt", "space_group": "R-3", "share_of_atoms": 0.222, "formation_energy_eV_per_atom": -0.534, "structure_is_from": "our own calculations"}], "energy_above_that_mixture_meV_per_atom": 53}, "notes_on_the_results": {"notes": ["The strongest bonds, judged by their lengths, form layers, and the shortest contact between those is Ba–Ba at 4.88 Å.", "The relaxed crystal is itself among the listed phases, one from Alexandria.", "No moments survive from a start with parallel spins."]}, "run_times": {"relaxation_and_ground_state": ["The learned potential PET-MAD, first guess at the structure, which DFT may not use (18 atoms): 14 s on 4 vCPUs (AMD EPYC).", "Our DFT code, r²SCAN+rVV10 single point (18 atoms, 12 k-points, spin-polarised): 5.2 min on 4 vCPUs (Intel Xeon Platinum 8259CL).", "Our DFT code, r²SCAN+rVV10 single point (18 atoms, 45 k-points, spin-polarised, light settings): 4 s on one H100 GPU.", "Our DFT code, r²SCAN+rVV10 single point (18 atoms, 45 k-points, light settings): 12 s on 16 vCPUs (AMD EPYC).", "Our DFT code, r²SCAN+rVV10 relaxation, 2 runs (18 atoms): 19 s (48 k-points, 5 steps) and 37 s (135 k-points, 2 steps) on 16 vCPUs (AMD EPYC).", "Our DFT code, r²SCAN+rVV10 single point with band energies (18 atoms, 60 k-points, bands at 108 k-points): 4 s on one H100 GPU.", "Our DFT code, r²SCAN+rVV10 single point with density of states (18 atoms, 30 k-points, 240-point k-mesh for the density of states): 54 s on 4 vCPUs (AMD EPYC 9R45).", "Our DFT code, r²SCAN+rVV10+SOC single point with density of states (18 atoms, 30 k-points, 240-point k-mesh for the density of states): 1.8 min on 16 vCPUs (AMD EPYC).", "Together these used 71 vCPU-minutes and 8 s of an H100."]}}